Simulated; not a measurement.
{"formula": "YCoNiSi2", "space_group": "I-4m2", "property": "optical response and colour of a metal", "method": {"name": "r²SCAN", "program": "dft", "known_error": "In our tests on 21 metals, its reflectance near 633 nm missed the measured one by 4 percentage points in the median, but by 19 to 28 in copper, TiN and AuAl₂, and in an earlier test by 38 in VN."}, "notes": ["The spectrum is that of independent particles, without local fields or spin–orbit coupling. The free electrons' damping isn't calculated, but taken as 0.1 eV. The transitions between bands are smeared by 0.1 eV, and their lifetimes, which would smooth peaks and dips, are left out.", "A reflectance is a flat surface's at normal incidence, and the colour is that of its mirror reflection in daylight. They and ε are means over polarisations. The film is free-standing and has that mean ε, and the sunlight is AM1.5G. The sphere is far smaller than the wavelength, and a value for a range is a mean over photon energy. The dip is the lowest clear local minimum from 390 to 750 nm, and its place is only rough.", "These are the figures of the magnetic order that is given, and can change much with that order. The plasma energy and colour can be far off if the moments are false.", "The lowest plasmon is taken as the first energy at which ε₁ rises through zero with an ε₂ under 2, or under 5 if that zero is sharp. The strongest peak of energy loss can lie far higher. Over 8 eV ε₁ often grazes zero, so the plasmon can be many eV wide, and another zero could have counted. Its energy hasn't been tested against measurement.", "The remaining notes are on the crystal's structure and ground state.", "r²SCAN can give a metal moments that are too large, or that the real one lacks, and can choose the wrong order."], "structure": {"cell": {"a": 3.932, "c": 9.558}, "sites": [["Y", "2a", 0, 0, 0], ["Co", "2c", 0, 0.5, 0.25], ["Ni", "2d", 0, 0.5, 0.75], ["Si", "4e", 0, 0, 0.3715]], "relaxed_in": "r²SCAN", "starting_structure": "a calculated one from the Alexandria database"}, "values": {"unscreened_plasma_energy_of_free_electrons_eV": 5.04, "least_unscreened_plasma_energy_over_polarisations_eV": 4.47, "polarisation_of_plasmon_and_onset": "along c", "lowest_plasmon_eV": 17.06, "interband_onset_eV": null, "reflectance_percent": {"450 nm": 37, "550 nm": 39, "633 nm": 48, "650 nm": 51}, "permittivity_at_633_nm": {"ε1": -2.1, "ε2": 11}, "dip_in_reflectance": {"wavelength_nm": 500, "reflectance_percent": 35}, "interband_ε2": {"0.5 eV": 28, "0.75 eV": 31, "1 eV": 22, "1.25 eV": 16, "1.5 eV": 16, "2 eV": 11, "3 eV": 11, "5 eV": 7.9}, "plasmonic_quality_−ε1/ε2_at_633_nm": 0.18, "colour_CIELAB": {"L*": 70, "a*": 8, "b*": 4, "C*": 9}, "sunlight_absorbed_by_an_opaque_piece_percent": 46, "daylight_through_a_10_nm_film_percent": 42, "width_of_hyperbolic_range_eV": 0.0, "absorption_of_a_small_sphere_in_water_um2_per_um3": {"400 to 700 nm": 19, "700 to 1350 nm": 7.6}, "mean_interband_ε2_from_800_to_2500_nm": 23}, "ground_state": {"method": "r²SCAN", "program": "dft", "energy_above_hull_meV_per_atom": 0, "magnetic_order": "ferromagnetic"}, "notes_on_the_results": {"notes": ["The free electrons' plasma energy is 5.04 eV (4.5 across c and 6.0 along c). The plasmon is given for light polarised along c, where the crystal conducts best. That polarisation's ε₁ first rises through zero at 2.13 eV, but with an ε₂ of 7.4 that is too damped to count as a plasmon. The lowest zero that is sharp, or has little loss, is the plasmon at 17.06 eV.", "Up to 8 eV, the mean ε₂ of the transitions between bands has local peaks of 33 at 0.6 eV and 11 at 3.0 eV. For light polarised along c, the ε₂ of the transitions between bands is already over 1 at 0.3 eV, the lowest energy that is looked at, so no onset is given. A clear window, in which it stays under 1 just above the plasmon, is looked for only where the plasmon lies under 5 eV.", "At 633 nm, depending on the polarisation, it reflects 50% across c and 45% along c, a contrast of 5 points.", "Between 0.5 and 5 eV, a small sphere of it in water absorbs with its most prominent peak at 2.20 eV, where its cross-section for each volume is 22 μm² per μm³ and ε is 0.71 + 7.1i for the polarisation that absorbs most. By 5 eV that cross-section has risen further, to 48. The sphere's plasmon needs ε₁ near −3.5 and a small ε₂.", "From 6.16 eV to 6.38 eV, ε₁ is negative for one polarisation and positive for another, and that is the widest of several such stretches. But to count as hyperbolic it has to be larger in size than ε₂ in both, and no such range is 0.05 eV wide. Within that stretch it comes nearest at 6.36 eV, where ε is −0.25 + 8.6i across c and 0.30 + 10i along c."]}, "run_times": {"this_property": ["r²SCAN single point with independent-particle optics (5 atoms, 1,568 k-points, 784-point k-mesh for the optics, 68 bands, k·p interpolation between the k-points, spin-polarised): 99 s on 4 vCPUs (AMD EPYC)."]}}